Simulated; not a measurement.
{"formula": "CeCr2IO8", "space_group": "Cmmm", "property": "altermagnetism and spin splitting", "method": {"name": "r²SCAN", "program": "dft", "known_error": "Its classing of a given order agreed with a second analysis for all 137 antiferromagnets in our tests, so it is as sure as the calculated order and structure."}, "notes": ["These values belong to the calculated collinear order, which may well not be the real one, and another order would have others.", "The values leave out spin–orbit coupling.", "The remaining notes are on the crystal's structure and ground state.", "r²SCAN leaves the 4f electron of trivalent Ce at the Fermi level, which can make an insulator a metal. A partly filled 4f shell has several states in r²SCAN, and a calculation can end in one that is up to 0.1 eV per atom above the lowest.", "Without a U, r²SCAN can turn an insulating oxide or halide with moments into a metal.", "r²SCAN can give a metal moments that are too large, or that the real one lacks, and can choose the wrong order."], "caution": "The crystal's structure or ground state is in some doubt; see the notes after the results.", "structure": {"cell": {"a": 6.591, "b": 6.571, "c": 6.601}, "sites": [["Ce", "2a", 0, 0, 0], ["Cr", "4l", 0, 0.5, 0.2549], ["I", "2d", 0, 0, 0.5], ["O", "4g", 0.3244, 0, 0], ["O", "4h", 0.308, 0, 0.5], ["O", "8n", 0, 0.2021, 0.2769]], "relaxed_in": "r²SCAN", "starting_structure": "a calculated one from the Alexandria database"}, "values": {"is_altermagnet": false, "largest_spin_moment_within_a_sphere_μB": 2.36}, "ground_state": {"method": "r²SCAN", "program": "dft", "energy_above_hull_meV_per_atom": 244, "magnetic_order": "antiferromagnetic", "kind_of_order_is_decided_in_this_method": false}, "notes_on_the_results": {"notes": ["In the calculated order, spins are parallel out to 3.24 Å, and opposed in all of the Cr–Cr pairs at 3.37 Å and in none at 4.65 Å. The real crystal's pattern can be another.", "It isn't an altermagnet, since a translation takes one spin's atoms to the other's, which makes the two spins' bands the same at every k-point. None of the orders that were searched is one.", "The remaining notes are on the crystal's structure and ground state.", "The magnetic order is undecided, since the lowest states are too close to rank with confidence.", "The ground state's Fermi level lies about 0.6 eV below a gap of about 0.6 eV, with 2 holes between them for every 24 atoms."]}}